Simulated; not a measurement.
{"formula": "Ba3Mg2In7", "space_group": "R-3m", "property": "orbital make-up of the electronic states", "method": {"name": "r²SCAN, with Löwdin's projections of the states", "program": "our DFT code", "known_error": "In our tests on 61 crystals, our DFT code and VASP agreed within 0.05 eV on a centre and 1 point on a share nine times in ten, but another choice of orbitals often changes a share by 10 to 60% of itself, and typically moves a centre by 0.1 eV, or by 0.3 for an early metal's d and 0.7 for a metal's p."}, "notes": ["Our DFT code projects the states on free atoms' orbitals, made orthogonal by Löwdin's method, and our own script averages over energy, so counts and shares are approximate.", "A shell's centre is the mean energy of the middle 80% of its filled states, over all its element's atoms, and its marks are the means around their 10% and 90% points. Its count includes its share of the bonds, so a formally empty shell has one too.", "Energies are from the Fermi level, and states are counted down to −17 eV. A shell may have gaps between its marks, so its centre is a mean and needn't be a level. Weight in a distant band can pull a mark far out, and the centre too.", "Densities of states are of both spins, and are converged to about 5%, except beside narrow peaks and in dips. Those at the Fermi level are averaged over about 0.1 eV, so beside a steep edge they take in its tail.", "The rest of the states lies in shells that aren't named, such as most elements' outer s, or in no orbital, as between the atoms. Most metals' empty p shells aren't projected on, so their neighbours' counts and shares take in part of that weight.", "The empty d shell of Ba is projected on for the shares, and not for the counts.", "The d shell of Ba is wide enough to take in part of the neighbours' states, so its weight at the Fermi level can be too high.", "These states are calculated without spin–orbit coupling, which would split Ba 5p and In 5p."], "values": {"filled_shells": {"Ba 5p": {"electrons_per_atom": 6.0, "centre_eV": -14.14, "lower_mark_eV": -14.4, "upper_mark_eV": -13.8}, "In 5s": {"electrons_per_atom": 1.3, "centre_eV": -5.29, "lower_mark_eV": -7.8, "upper_mark_eV": -2.0}, "In 5p": {"electrons_per_atom": 2.6, "centre_eV": -2.42, "lower_mark_eV": -6.9, "upper_mark_eV": -0.5}}, "states_at_the_fermi_level_per_eV_per_atom": 0.43, "mean_states_per_eV_per_atom_in_ranges_from_the_fermi_level": {"−1.5 to 0 eV": 0.53, "−0.3 to 0 eV": 0.4, "0 to 0.3 eV": 0.45, "0 to 1.5 eV": 0.43}, "shares_at_the_fermi_level_percent": {"In 5p": 52, "Ba 5d": 30, "In 5s": 10, "the rest": 8}, "states_at_the_fermi_level_per_eV_per_atom_of_its_element": {"Ba 5d": 0.53, "In 5s": 0.076, "In 5p": 0.39}}, "structure": {"cell": {"a": 6.43, "c": 29.674}, "sites": [["Ba", "3a", 0, 0, 0], ["Ba", "6c", 0, 0, 0.1418], ["Mg", "6c", 0, 0, 0.3355], ["In", "3b", 0, 0, 0.5], ["In", "18h", 0.1628, 0.8372, 0.2527]], "relaxed_in": "r²SCAN", "starting_structure": "a calculated one from the Alexandria database"}, "ground_state": {"method": "r²SCAN", "program": "our DFT code", "energy_above_hull_meV_per_atom": 60, "magnetic_order": "none"}, "notes_on_the_results": {"notes": ["Within 1.5 eV of the Fermi level the density of states, per eV and atom and averaged over about 0.1 eV, is highest (0.74) at −1.30 eV. It stays above half of that from −2.38 to +0.53 eV, which reaches beyond those 1.5 eV. Within 1.5 eV of the Fermi level it is lowest (0.36) at +0.60 eV."]}, "run_times": {"this_property": ["Our DFT code, r²SCAN single point with density of states, 2 runs (12 atoms, 7×7×7 k-mesh, 12×12×12 k-mesh for the density of states): 40 to 41 s each on 16 vCPUs (AMD EPYC).", "Of these, the runs added for the analysis of the shells (methods run: r²SCAN) used 11 vCPU-minutes.", "Of these, the runs added for the analysis of the Fermi level (methods run: r²SCAN) used 11 vCPU-minutes.", "A calculation may also rest on runs that weren't added for it."]}}